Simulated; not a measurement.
{"title": "C₂H₂(g) → C₂H₂*, at two neighbouring atoms of a step's edge (bare Si and bare Si) on otherwise H-covered 4H-SiC(000-1) with bilayer steps", "sort": "addition to dangling bonds", "process": "epitaxy on 4H-SiC from the vapour, or its doping, pretreatment or contamination", "equation": "C₂H₂(g) → C₂H₂*", "surface": "H-covered 4H-SiC(000-1) with bilayer steps: the face that ends in C, with a strip of the top bilayer, four zigzag chains wide, that runs along ⟨11-20⟩ and repeats every eight. The slab is two atomic layers thinner between the strips. The site is at the edge that ends in atoms with one dangling bond each. At the other edge, a top atom of Si is bonded to the lower terrace, and one of C bears two H. The terraces are far narrower than an off-axis wafer's, and only one of the polytype's two sorts of bilayer is on top. Each dangling bond bears H, except at the reacting site. The site is two neighbouring atoms of a step's edge (Si and Si), which are bare. What it costs to uncover a site isn't counted. In the equation, * marks a group on the surface.", "molecules": ["acetylene"], "series": [{"series": "addition to dangling bonds, as the face changes (reaction: C₂H₂(g) → C₂H₂*; crystal: 4H-SiC; cover of the other sites: H)", "what_changes": "the face", "here": "(000-1) with bilayer steps, at two neighbouring atoms of a step's edge (bare Si and bare Si)"}, {"series": "addition to dangling bonds, as the reaction changes (crystal: 4H-SiC; face: (000-1) with bilayer steps; cover of the other sites: H; at two neighbouring atoms of a step's edge (bare Si and bare Si))", "what_changes": "the reaction", "here": "C₂H₂(g) → C₂H₂*"}, {"series": "addition to dangling bonds, as the site changes (reaction: C₂H₂(g) → C₂H₂*; crystal: 4H-SiC; face: (000-1) with bilayer steps; cover of the other sites: H)", "what_changes": "the site", "here": "at two neighbouring atoms of a step's edge (bare Si and bare Si)"}], "method": {"slab": "The slab has 6 atomic layers, and was built at the bulk's r²SCAN+rVV10 lattice constants. Its lowest two layers are held, as is the underside's ending of H. The top's reconstruction and cover were chosen, and weren't tested against others. For this record DFT relaxed all but the 96 held atoms of the slab's 230 (Si₈₀C₈₀H₇₀), in a periodic cell of 12.30 by 21.30 Å at 90° (2.62 nm²) that is 22.5 Å high.", "dft": "Plane-wave PAW DFT in our DFT code, with a cutoff of 510 eV (around which the plane waves fade out), the single k-point (0.25, 0.25), Gaussian smearing of 0.02 eV and a dipole correction. Each gas is one molecule in a box, at the same cutoff. Structures were converged on r²SCAN+rVV10's own forces, to 0.03 eV/Å unless a doubt says otherwise, by our optimiser, in which a learned potential only chooses the next point. Each energy is then a single point with a search for lower electronic states, magnetic ones included. The values in HSE06-D3(BJ), rev-vdW-DF2, RPBE and ωB97M-V are such single points on r²SCAN+rVV10's structures, and not those methods' own minima or saddles. RPBE has no dispersion term, so can put a state that dispersion binds, as it does a large adsorbed molecule, far too high.", "search": "Paths were searched with the potential PET-MAD (PET-MAD-S 1.6, learned from r²SCAN without spin), with D3(BJ) added. From 1 choice of reacting atoms it relaxed 80 poses with the bonds half made, tried to climb from 1 of them to saddles, and drove the bonds from 10 other starts, and found 10 paths, repeats included. One of the lowest paths was then tried in DFT. Each saddle has a negative curvature in DFT, and was followed down on both sides. A lower path, or another reaction altogether, may exist. Any barrier between the gas and the path's start wasn't searched for in DFT.", "zero_point_terms": "They are harmonic, from the vibrations of 14 atoms at and around the reacting bonds, with all the others held. Each is for r²SCAN+rVV10's own states, and needn't suit a method whose value is between others.", "warnings": "The optimiser's points go through the program's interface for dynamics, which can warn of a trajectory's energy whenever the search jumps to an unrelated structure. A real change of electronic state at a given structure shows against its single point, and is then listed as a doubt."}, "known_errors": ["This sort of step missed our check against measurements. Against the measured activation energy of acetylene's sticking on Si(001), with zero-point terms added and the lowest of our mechanisms, r²SCAN+rVV10 was 0.50 eV too low (311% of its size). On the same structures the error was 0.48 eV (302%) in HSE06-D3(BJ), 0.41 eV (255%) in rev-vdW-DF2, 0.01 eV (6%) in RPBE. An apparent activation energy of sticking is only a rough measure of the saddle's energy from the gas.", "In 94 random steps of this kind, a second search with two to four times the tries found a path more than 0.1 eV lower, or one with no barrier, in 6, where barriers averaged 1.0 eV. Six slower ones hadn't ended, and neither search can find a mechanism that wasn't among its routes.", "On our structures, mostly of non-metals, VASP's single points repeated 133 of r²SCAN+rVV10's barriers to 0.008 eV on average (1% of their mean size), and 159 reaction energies to 0.012 eV (1%). A finer k-mesh moved such values by under 0.01 eV on average (under 1%), and by 0.17 eV at most.", "Energies are electronic ones, extrapolated to no smearing, with no zero-point, thermal or entropy terms and no spin–orbit coupling. They hold for this slab and coverage, and the slab's size wasn't varied for this case."], "doubts": ["Some of these results are doubtful; see the notes after them."], "reacting_bonds": {"site_and_mechanism": "one C atom bonds to each site", "bonds_to_form": ["C231–Si19", "C232–Si18"]}, "outcome": "Two saddles were found on the path.", "values": [{"quantity": "barrier", "definition": "The energy of saddle 2 less that of intermediate 2. It's the path's largest rise from a minimum to a later saddle. In RPBE, another of the path's saddles or minima gives a larger value, which is the one given.", "eV": {"r²SCAN+rVV10": 0.16, "HSE06-D3(BJ)": 0.14, "rev-vdW-DF2": 0.09, "RPBE": 0.13, "ωB97M-V": 0.2}, "agreement": "The slab's 4 methods with dispersion span 0.11 eV, or 69% of r²SCAN+rVV10's value.", "zero_point_term_to_add_eV": {"r²SCAN+rVV10": 0.03}}, {"quantity": "saddle's energy from the gas", "definition": "The energy of saddle 1 less that of the reactants apart. It's negative where the saddle lies below the gas's level.", "eV": {"r²SCAN+rVV10": -0.15, "HSE06-D3(BJ)": -0.18, "rev-vdW-DF2": -0.17, "RPBE": 0.17, "ωB97M-V": -0.09}, "agreement": "The slab's 4 methods with dispersion agree on the sign, and span 0.09 eV, or 60% of r²SCAN+rVV10's value. RPBE, without dispersion, has the opposite sign to r²SCAN+rVV10.", "zero_point_term_to_add_eV": {"r²SCAN+rVV10": 0.01}}, {"quantity": "reverse barrier", "definition": "The energy of saddle 1 less that of the path's end. It's the largest such rise on the way back from the path's end.", "eV": {"r²SCAN+rVV10": 3.89, "HSE06-D3(BJ)": 4.16, "rev-vdW-DF2": 3.81, "RPBE": 3.48, "ωB97M-V": 4.32}, "agreement": "The slab's 4 methods with dispersion span 0.51 eV, or 13% of r²SCAN+rVV10's value.", "zero_point_term_to_add_eV": {"r²SCAN+rVV10": -0.16}}, {"quantity": "largest rise", "definition": "Each method's own largest rise from one state to a later one, between the reactants and the products, among the states that it calculated. In r²SCAN+rVV10 it's from intermediate 2 to saddle 2.", "eV": {"r²SCAN+rVV10": 0.16, "HSE06-D3(BJ)": 0.14, "rev-vdW-DF2": 0.09, "RPBE": 0.17, "ωB97M-V": 0.2}, "agreement": "The slab's 4 methods with dispersion span 0.11 eV, or 69% of r²SCAN+rVV10's value.", "zero_point_term_to_add_eV": {"r²SCAN+rVV10": 0.03}}, {"quantity": "adsorption energy", "definition": "The energy of the path's start less that of the reactants apart. It's negative where the gas binds, before it reacts. Only places near the reacting sites were searched.", "eV": {"r²SCAN+rVV10": -0.17, "HSE06-D3(BJ)": -0.2, "rev-vdW-DF2": -0.16, "RPBE": 0.03, "ωB97M-V": -0.17}, "agreement": "The slab's 4 methods with dispersion agree on the sign, and span 0.04 eV, or 24% of r²SCAN+rVV10's value.", "zero_point_term_to_add_eV": {"r²SCAN+rVV10": 0.03}}, {"quantity": "reaction energy", "definition": "The energy of the path's end less that of the reactants apart. It's negative where the step releases energy. The product is the minimum in which this path ends, and may not be the lowest.", "eV": {"r²SCAN+rVV10": -4.04, "HSE06-D3(BJ)": -4.34, "rev-vdW-DF2": -3.98, "RPBE": -3.32, "ωB97M-V": -4.41}, "agreement": "The slab's 4 methods with dispersion agree on the sign, and span 0.43 eV, or 11% of r²SCAN+rVV10's value. RPBE, without dispersion, has the same sign as r²SCAN+rVV10.", "zero_point_term_to_add_eV": {"r²SCAN+rVV10": 0.16}}], "rate_constants": {"about": "log₁₀ of rates in s⁻¹ over one saddle at one site, by harmonic transition-state theory. Each takes its method's energies, and r²SCAN+rVV10's quantum vibrations of the atoms that the zero-point terms cover, with those under 50 cm⁻¹ raised to that. The spread is that of the methods with dispersion. It isn't the whole error, since tunnelling, other paths, anharmonic motion and the other atoms' entropy are left out. None is given where a barrier is too low for the theory, or from a molecule that the method binds by under 3kT. They haven't been checked against measurements, and aren't rates of growth or etching.", "tables": [{"of": "From the gas over saddle 1. It's for a free site and an ideal gas at 1 Torr, and holds while adsorbed molecules mostly desorb again. None is given where they would mostly fill the site.", "rates": [{"celsius": 1100, "log10_per_second": {"r²SCAN+rVV10": 4.5, "HSE06-D3(BJ)": 4.6, "rev-vdW-DF2": 4.6, "RPBE": 3.3, "ωB97M-V": 4.2}, "spread_in_decades": 0.4}, {"celsius": 1350, "log10_per_second": {"r²SCAN+rVV10": 4.5, "HSE06-D3(BJ)": 4.6, "rev-vdW-DF2": 4.6, "RPBE": 3.5, "ωB97M-V": 4.3}, "spread_in_decades": 0.3}, {"celsius": 1600, "log10_per_second": {"r²SCAN+rVV10": 4.5, "HSE06-D3(BJ)": 4.6, "rev-vdW-DF2": 4.6, "RPBE": 3.7, "ωB97M-V": 4.3}, "spread_in_decades": 0.3}]}, {"of": "From intermediate 2 over saddle 2. The molecule can desorb instead, so this doesn't rank gases by how readily they react. In RPBE another saddle or minimum gives a larger rise, so there the step is probably slower.", "rates": [{"celsius": 1100, "log10_per_second": {"r²SCAN+rVV10": null, "HSE06-D3(BJ)": null, "rev-vdW-DF2": null, "RPBE": null, "ωB97M-V": 12.4}}, {"celsius": 1350, "log10_per_second": {"r²SCAN+rVV10": null, "HSE06-D3(BJ)": null, "rev-vdW-DF2": null, "RPBE": null, "ωB97M-V": 12.6}}, {"celsius": 1600, "log10_per_second": {"r²SCAN+rVV10": null, "HSE06-D3(BJ)": null, "rev-vdW-DF2": null, "RPBE": null, "ωB97M-V": 12.7}}]}, {"of": "Backwards from the path's end over saddle 1.", "rates": [{"celsius": 1100, "log10_per_second": {"r²SCAN+rVV10": 2.3, "HSE06-D3(BJ)": 1.3, "rev-vdW-DF2": 2.6, "RPBE": 3.8, "ωB97M-V": 0.7}, "spread_in_decades": 1.9}, {"celsius": 1350, "log10_per_second": {"r²SCAN+rVV10": 4.5, "HSE06-D3(BJ)": 3.7, "rev-vdW-DF2": 4.7, "RPBE": 5.7, "ωB97M-V": 3.2}, "spread_in_decades": 1.5}, {"celsius": 1600, "log10_per_second": {"r²SCAN+rVV10": 6.1, "HSE06-D3(BJ)": 5.4, "rev-vdW-DF2": 6.3, "RPBE": 7.2, "ωB97M-V": 4.9}, "spread_in_decades": 1.4}]}]}, "notes": ["Where two minima follow each other on the path, the saddle between them wasn't located. They can differ in conformation or in bonding.", "In the potential, 10 of the 10 paths that were found reached the product with no saddle.", "rev-vdW-DF2's values are less sure, since the program warned of the path's start (changed order).", "RPBE's values are less sure, since the program warned of the surface before the step and the path's start (changed order)."], "states": {"about": "All of these are r²SCAN+rVV10's, unless a key names another method. An atom's number is its place in the cell, and a bonded neighbour is any atom within about 1.3 times the sum of the covalent radii, which at a saddle can be a mere contact. Energies count from the surface before the step, with any arriving gas far away. An imaginary wavenumber is from DFT's curvature along a direction that the optimiser's model gave, so its size is a lower limit. Stiff vibrations are the harmonic ones above 1300 cm⁻¹, of the atoms around the reacting bonds alone. Bader's charges are left out where their basins were doubtful, and on a slab with covalent bonds between like atoms, where their signs can mislead. Löwdin's are on another scale, and are too positive by the electrons that their orbitals miss, as their mean shows. Atoms' moments are Hirshfeld's. A slab's gap and edges are those of the whole thin slab at its k-points, surface states and underside included, so they aren't the material's own. Those points omit Γ, so they can overstate even the slab's gap, and serve only to compare states. Where a molecule has no bound empty level, its LUMO is a state of its box. The dipole is the whole cell's, and is positive where its positive end is on top.", "in_order": [{"state": "the surface before the step", "is": "a minimum", "stiff_vibrations_per_cm": [3014, 3014, 3021], "bonded_neighbours_Å": {"Si18": "C1 1.87, C2 1.87, C46 1.88", "Si19": "C3 1.87, C2 1.87, C47 1.88"}, "bader_charges_e": {"Si18": 2.15, "Si19": 2.14}, "loewdin_charges_e": {"Si18": 0.81, "Si19": 0.81, "mean of all atoms": 0.04}, "moments_muB": {"cell": 2.0, "Si19": 0.6, "Si18": 0.6, "C2": 0.11}, "gap_eV": {"r²SCAN+rVV10": 1.71, "HSE06-D3(BJ)": 2.13}, "band_edges_from_the_vacuum_eV": {"r²SCAN+rVV10": {"highest_filled": -3.64, "lowest_empty": -1.94}, "HSE06-D3(BJ)": {"highest_filled": -3.94, "lowest_empty": -1.81}}, "dipole_e_Å": 2.48}, {"state": "the arriving gas", "is": "a molecule of C₂H₂", "stiff_vibrations_per_cm": [2062, 3416, 3518], "bonded_neighbours_Å": {"C231": "H234 1.06, C232 1.20", "C232": "H233 1.06, C231 1.20"}, "loewdin_charges_e": {"C231": -0.16, "C232": -0.16, "mean of all atoms": 0.05}, "homo_lumo_gap_eV": {"r²SCAN+rVV10": 7.35, "HSE06-D3(BJ)": 7.76}}, {"state": "the path's start", "is": "a minimum", "energy_eV": -0.17, "lengths_Å": {"C231–Si19": 4.07, "C232–Si18": 4.09}, "stiff_vibrations_per_cm": [2047, 3015, 3015, 3027, 3388, 3497], "bonded_neighbours_Å": {"Si18": "C2 1.87, C1 1.87, C46 1.88", "Si19": "C3 1.87, C2 1.87, C47 1.88", "C231": "H234 1.06, C232 1.20", "C232": "H233 1.07, C231 1.20"}, "loewdin_charges_e": {"Si18": 0.8, "Si19": 0.81, "C231": -0.18, "C232": -0.16, "mean of all atoms": 0.04}, "moments_muB": {"cell": 2.0, "Si18": 0.58, "Si19": 0.57, "C2": 0.11}, "gap_eV": {"r²SCAN+rVV10": 1.64, "HSE06-D3(BJ)": 2.06}, "dipole_e_Å": 2.47}, {"state": "intermediate 1", "is": "a minimum", "energy_eV": -0.15, "lengths_Å": {"C231–Si19": 4.36, "C232–Si18": 3.41}}, {"state": "saddle 1", "is": "a saddle", "energy_eV": -0.15, "lengths_Å": {"C231–Si19": 3.97, "C232–Si18": 2.83}, "imaginary_wavenumber_per_cm": 167, "stiff_vibrations_per_cm": [1952, 3012, 3013, 3024, 3372, 3468], "bonded_neighbours_Å": {"Si18": "C2 1.87, C1 1.87, C46 1.88", "Si19": "C2 1.87, C3 1.87, C47 1.88", "C231": "H234 1.06, C232 1.21", "C232": "H233 1.07, C231 1.21"}, "bader_charges_e": {"Si18": 2.22, "Si19": 2.14, "C231": -0.19, "C232": -0.2, "sum over the atoms from the gas": -0.08}, "loewdin_charges_e": {"Si18": 0.86, "Si19": 0.8, "C231": -0.19, "C232": -0.2, "mean of all atoms": 0.04}, "moments_muB": {"cell": 0.0, "Si19": -0.55, "Si18": 0.44, "C231": 0.17}, "gap_eV": {"r²SCAN+rVV10": 1.57, "HSE06-D3(BJ)": 1.97}, "dipole_e_Å": 2.44}, {"state": "intermediate 2", "is": "a minimum", "energy_eV": -1.69, "lengths_Å": {"C231–Si19": 2.87, "C232–Si18": 1.89}, "stiff_vibrations_per_cm": [1518, 1618, 3006, 3019, 3024, 3060], "bonded_neighbours_Å": {"Si18": "C2 1.86, C1 1.87, C232 1.89, C46 1.90", "Si19": "H234 1.79, C2 1.84, C3 1.86, C47 1.87", "C231": "H234 1.27, C232 1.33", "C232": "H233 1.09, C231 1.33, Si18 1.89"}, "bader_charges_e": {"Si18": 2.89, "Si19": 2.58, "C231": -0.22, "C232": -0.82, "sum over the atoms from the gas": -1.23}, "loewdin_charges_e": {"Si18": 1.11, "Si19": 1.03, "C231": -0.25, "C232": -0.48, "mean of all atoms": 0.04}, "gap_eV": {"r²SCAN+rVV10": 2.66, "HSE06-D3(BJ)": 3.35}, "dipole_e_Å": 2.23, "other_bonds_since_the_reactants": "Si19–H234 formed"}, {"state": "saddle 2", "is": "a saddle", "energy_eV": -1.53, "lengths_Å": {"C231–Si19": 2.67, "C232–Si18": 1.91}, "imaginary_wavenumber_per_cm": 778, "stiff_vibrations_per_cm": [1536, 3003, 3007, 3012, 3021, 3023], "bonded_neighbours_Å": {"Si18": "C2 1.85, C1 1.87, C46 1.90, C232 1.91", "Si19": "C2 1.84, C3 1.88, C47 1.88", "C231": "H234 1.10, C232 1.32", "C232": "H233 1.10, C231 1.32, Si18 1.91"}, "bader_charges_e": {"Si18": 2.87, "Si19": 2.33, "C231": -0.4, "C232": -0.63, "sum over the atoms from the gas": -0.94}, "loewdin_charges_e": {"Si18": 1.1, "Si19": 0.94, "C231": -0.31, "C232": -0.43, "mean of all atoms": 0.04}, "gap_eV": {"r²SCAN+rVV10": 2.55, "HSE06-D3(BJ)": 3.09}, "dipole_e_Å": 2.35}, {"state": "the path's end", "is": "a minimum", "energy_eV": -4.04, "lengths_Å": {"C231–Si19": 1.92, "C232–Si18": 1.92}, "stiff_vibrations_per_cm": [1476, 3003, 3003, 3015, 3058, 3085], "bonded_neighbours_Å": {"Si18": "C2 1.85, C1 1.88, C46 1.91, C232 1.92", "Si19": "C2 1.85, C3 1.88, C47 1.91, C231 1.92", "C231": "H234 1.09, C232 1.36, Si19 1.92", "C232": "H233 1.09, C231 1.36, Si18 1.92"}, "bader_charges_e": {"Si18": 2.87, "Si19": 2.87, "C231": -0.72, "C232": -0.72, "sum over the atoms from the gas": -1.44}, "loewdin_charges_e": {"Si18": 1.1, "Si19": 1.1, "C231": -0.38, "C232": -0.39, "mean of all atoms": 0.04}, "gap_eV": {"r²SCAN+rVV10": 2.96, "HSE06-D3(BJ)": 3.73}, "dipole_e_Å": 2.51}]}, "structures": {"about": "Positions in Å of the reacting groups and the atoms that hold them, with the vacuum along +z. The slab is periodic in its plane, so two bonded atoms may be printed a cell apart. The minima and saddles are r²SCAN+rVV10's.", "the path's start": "C1 1.53 9.73 13.13; C2 4.61 9.73 13.13; C3 7.69 9.72 13.13; Si18 3.08 8.87 12.50; Si19 6.15 8.87 12.50; C46 3.08 8.88 10.62; C47 6.15 8.88 10.62; C231 6.15 7.53 16.34; C232 5.34 7.26 15.50; H233 4.62 7.03 14.75; H234 6.88 7.76 17.08", "saddle 1": "C1 1.53 9.73 13.13; C2 4.61 9.72 13.13; C3 7.69 9.72 13.13; Si18 3.08 8.86 12.50; Si19 6.15 8.86 12.50; C46 3.08 8.88 10.62; C47 6.15 8.88 10.62; C231 3.98 6.66 15.00; C232 2.92 6.79 14.42; H233 1.89 6.72 14.16; H234 4.98 6.67 15.34", "saddle 2": "C1 1.55 9.72 13.14; C2 4.61 9.86 13.11; C3 7.67 9.71 13.14; Si18 3.13 8.90 12.56; Si19 6.08 8.91 12.52; C46 3.08 8.86 10.66; C47 6.14 8.87 10.64; C231 4.82 6.88 13.70; C232 3.59 7.29 13.47; H233 2.80 6.65 13.86; H234 5.91 7.03 13.59", "the path's end": "C1 1.56 9.70 13.15; C2 4.61 9.94 13.10; C3 7.66 9.70 13.15; Si18 3.17 8.91 12.57; Si19 6.06 8.91 12.57; C46 3.09 8.86 10.67; C47 6.14 8.86 10.67; C231 5.29 7.35 13.39; C232 3.93 7.35 13.38; H233 3.40 6.47 13.75; H234 5.83 6.47 13.75"}, "notes_on_the_results": {"doubts": ["The total spin changes between intermediate 1 and saddle 1. The crossing between the spin states wasn't calculated, and may lie higher or slow the step.", "The single point of the surface before the step has a force of 0.11 eV/Å, where the run that made its structure had 0.02.", "The program warned of the electronic state or energy of the surface before the step (changed order).", "The single point of saddle 1 has a force of 0.24 eV/Å, where the run that made its structure had 0.02.", "The program warned of the electronic state or energy of saddle 1 (changed order)."]}, "run_times": ["relaxations with the learned potential PET-MAD and D3(BJ) (230 atoms): 50 s on 8 vCPUs (Intel Xeon).", "r²SCAN+rVV10 relaxation in our DFT code, with the learned potential PET-MAD choosing the steps, 5 runs (230 atoms): 86 to 458 s each on 16 vCPUs (AMD EPYC).", "r²SCAN+rVV10 single point in our DFT code, with a search for lower electronic states, 11 runs (230 to 234 atoms): 311 to 507 s each on 16 vCPUs (AMD EPYC).", "search for the step's paths with the learned potential PET-MAD and D3(BJ) (234 atoms): 468 s on 16 vCPUs (AMD EPYC).", "r²SCAN+rVV10 relaxation of a molecule in our DFT code, with the learned potential PET-MAD choosing the steps (4 atoms): 30 s on 8 vCPUs (AMD EPYC).", "r²SCAN+rVV10 single point of a molecule in our DFT code, with a search for lower electronic states (4 atoms): 27 s on 8 vCPUs (AMD EPYC).", "r²SCAN+rVV10 search for saddles and their ends in our DFT code, with the learned potential PET-MAD choosing the steps (234 atoms): 7,335 s on 16 vCPUs (AMD EPYC).", "rev-vdW-DF2 single point of a molecule in our DFT code, with a search for lower electronic states (4 atoms): 10 s on 8 vCPUs (AMD EPYC).", "RPBE single point of a molecule in our DFT code, with a search for lower electronic states (4 atoms): 5 s on 8 vCPUs (AMD EPYC).", "HSE06-D3(BJ) single point of a molecule in our DFT code, with a search for lower electronic states (4 atoms): 11 s on 8 vCPUs (AMD EPYC).", "ωB97M-V single point of a molecule in our DFT code, with a search for lower electronic states (4 atoms): 32 s on 8 vCPUs (AMD EPYC).", "rev-vdW-DF2 single point in our DFT code, with a search for lower electronic states (230 atoms): 230 s on 16 vCPUs (AMD EPYC).", "RPBE single point in our DFT code, with a search for lower electronic states (230 atoms): 151 s on 16 vCPUs (AMD EPYC).", "HSE06-D3(BJ) single point in our DFT code, with a search for lower electronic states (230 atoms): 31 s on one H200.", "ωB97M-V single point in our DFT code, with a search for lower electronic states (230 atoms): 98 s on one H200.", "rev-vdW-DF2 single points on 5 structures in our DFT code, with a search for lower electronic states (234 atoms): 811 s on 16 vCPUs (AMD EPYC).", "RPBE single points on 5 structures in our DFT code, with a search for lower electronic states (234 atoms): 805 s on 16 vCPUs (AMD EPYC).", "HSE06-D3(BJ) single points on 5 structures in our DFT code, with a search for lower electronic states (234 atoms): 123 s on one H200.", "ωB97M-V single points on 5 structures in our DFT code, with a search for lower electronic states (234 atoms): 438 s on one H200.", "r²SCAN+rVV10 force constants by finite differences in our DFT code, 6 runs (230 to 234 atoms): 1,472 to 3,624 s each on 16 vCPUs (AMD EPYC).", "r²SCAN+rVV10 force constants by finite differences in our DFT code (4 atoms): 42 s on 8 vCPUs (AMD EPYC)."]}